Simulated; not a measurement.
{"formula": "CuMg6MnO8", "space_group": "P4/mmm", "property": "magnetic moments under pressure", "method": {"name": "r²SCAN+U (U = 1.7 eV on Mn), from cells of slightly less and more volume with the shape and atoms relaxed, at 0 K", "program": "dft", "known_error": "In our tests of r²SCAN on three strongly magnetic metals, the net moment's fall with pressure was within 12% of the measured one in two of them, but three times too small in YFe₂, and in 29 crystals whose d ln m/d ln V was 1 or more, another meta-GGA found no magnetic order in half, and typically differed by a factor of two in the rest."}, "notes": ["The remaining notes are on the crystal's structure and ground state.", "r²SCAN binds monovalent Cu in oxides too weakly against divalent Cu and the metal, by about 0.1 eV for each Cu atom in our test against measurement. So it makes Cu₂O unstable against CuO and Cu, though the real one is stable.", "r²SCAN+U can choose the wrong magnetic order, or give one to a crystal that really has none."], "caution": "The crystal's structure or ground state is in some doubt; see the notes after the results.", "values": {"log_moment_slope_with_log_volume": 0.11, "hydrostatic_bulk_modulus_GPa": 169}, "structure": {"cell": {"a": 4.215, "c": 8.56}, "sites": [["Cu", "1a", 0, 0, 0], ["Mg", "1b", 0, 0, 0.5], ["Mg", "1d", 0.5, 0.5, 0.5], ["Mg", "4i", 0, 0.5, 0.2525], ["Mn", "1c", 0.5, 0.5, 0], ["O", "2e", 0, 0.5, 0.5], ["O", "2f", 0, 0.5, 0], ["O", "2g", 0, 0, 0.2562], ["O", "2h", 0.5, 0.5, 0.2553]], "relaxed_in": "r²SCAN+U (U = 1.7 eV on Mn)", "starting_structure": "a calculated one from the Materials Project"}, "ground_state": {"method": "r²SCAN+U", "program": "dft", "energy_above_hull_meV_per_atom": 66, "magnetic_order": "ferromagnetic", "kind_of_order_is_decided_in_this_method": false}, "notes_on_the_results": {"notes": ["With 2% less and more volume (steps of 0.02 in ln V), and the shape and atoms relaxed, in the same magnetic order, the pressure changes by +3.52 and −3.24 GPa, which is a bulk modulus of 169 GPa. Each 1% of volume changes a by 0.30% and c by 0.40%.", "The integral of the spin density's size, which is 0.35 μB per atom, changes by −0.24% when squeezed and by +0.20% when stretched, so d ln m/d ln V is 0.11. The net moment changes by −0.011 and +0.009 μB per formula unit.", "The remaining notes are on the crystal's structure and ground state.", "Another structure of this formula, one from the Materials Project in space group P4/mmm too but with its atoms arranged differently, lies 10 meV per atom below the crystal.", "The magnetic order is undecided, since the lowest states are too close to rank with confidence.", "The ground state's Fermi level lies about 1.2 eV below a gap of about 1.3 eV, with 1 hole between them for every 16 atoms.", "The crystal comes out as a metal with its U, which suits insulators: a U favours moments, and an order of charges or orbitals that would open a gap can be missed."]}, "run_times": {"this_property": ["r²SCAN+U relaxation in a fixed cell, 7 runs (16 atoms, 576 k-points, spin-polarised): from 24 s (3 steps) to 36 s (4 steps) on 16 vCPUs (AMD EPYC), summing to 3.3 min."]}}